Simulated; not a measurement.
{"formula": "K2MgFeCl6", "space_group": "C2/m", "property": "refractive index and optical absorption", "method": {"name": "r²SCAN+U by independent particles, moved to HSE06's gap, without excitons, local fields, phonons or spin–orbit coupling", "program": "dft", "known_error": "We have no test on magnets, and in our tests on 54 other crystals with direct gaps over 1.2 eV, it missed the refractive index measured below the gap by 3% on average."}, "notes": ["In a magnet one shift for all transitions is crude, and those within an ion's own shell, which colour many such crystals, are missing.", "The onsets share the error of HSE06's gap. In our tests on 44 magnetic insulators of 3d metals, HSE06 missed the measured gap, mostly an edge of absorption, by 0.7 eV on average, and was usually too wide.", "The remaining notes are on the crystal's structure and ground state.", "In our tests on five chlorides and bromides, the gap in r²SCAN with a U was up to 1.5 eV too narrow.", "r²SCAN+U can choose the wrong magnetic order, or give one to a crystal that really has none.", "With a U, an order of the d orbitals can distort a crystal far more than it really does."], "values": {"refractive_index_at_long_wavelengths": 1.71, "electronic_permittivity": 2.94, "refractive_index_at_589_nm": 1.74, "refractive_index_at_589_nm_by_polarisation": {"at 56° from c": 1.73, "along b": 1.74, "at 12° from a": 1.75}, "birefringence_at_long_wavelengths": 0.014, "birefringence_at_589_nm": 0.017, "abbe_number": 40, "onset_of_direct_absorption_at_1_per_μm_eV": 4.87, "onset_above_band_gap_eV": 0.93, "onset_of_direct_absorption_at_10_per_μm_eV": 5.27, "direct_absorption_at_589_nm_per_μm": 0, "efficiency_of_an_ideal_solar_cell_0.5_μm_thick_by_direct_absorption_percent": 0.0}, "structure": {"cell": {"a": 9.686, "b": 10.165, "c": 6.862, "beta": 134.59}, "sites": [["K", "4g", 0, 0.2492, 0], ["Mg", "2c", 0, 0, 0.5], ["Fe", "2d", 0, 0.5, 0.5], ["Cl", "4h", 0, 0.2482, 0.5], ["Cl", "4i", 0.198, 0, 0.9977], ["Cl", "4i", 0.3057, 0, 0.6033]], "relaxed_in": "r²SCAN+U (U = 2.5 eV on Fe)", "starting_structure": "a calculated one from the Alexandria database"}, "ground_state": {"method": "r²SCAN+U", "program": "dft", "energy_above_hull_meV_per_atom": 24, "magnetic_order": "antiferromagnetic"}, "notes_on_the_results": {"notes": ["Every transition is moved up by 0.64 eV, which makes the least direct gap 4.01 eV, as in HSE06. The band gap in HSE06 is 3.94 eV, and without phonons nothing is absorbed between the two.", "The transition across r²SCAN+U's least direct gap is forbidden or nearly so: its Kane energy 2|p|²/m is under 0.01 eV. No transition at that point up to 3.0 eV higher has a mean Kane energy of 1 eV.", "Direct absorption that is under 1 per μm, but can still matter in a thick piece, begins at the least direct gap of 4.01 eV.", "Some polarisation reaches 1 per μm at 4.84 eV, and at 4.97 eV all of them do, a spread of 0.13 eV. The first polarisation lies nearly perpendicular to the bc plane and the last along b, 90° apart.", "Up to 11 eV, the mean ε₂, smoothed by 0.1 eV, has peaks of 1.3 at 5.4 eV and 5.2 at 10.3 eV.", "The remaining notes are on the crystal's structure and ground state.", "The crystal's relaxation began in space group R-3 with 10 atoms in the primitive cell, and didn't keep that symmetry."]}, "run_times": {"this_property": ["HSE06 single point with band energies (20 atoms, 12 k-points, bands at 6 k-points, spin-polarised): 63 s on 16 vCPUs (Intel Xeon).", "r²SCAN+U single point with independent-particle optics (20 atoms, 96 k-points, 185 bands, k·p interpolation between the k-points, spin-polarised): 3.0 min on 16 vCPUs (Intel Xeon).", "r²SCAN+U single point with independent-particle optics (20 atoms, 96 k-points, 1 k-point for the optics, 50 empty bands, spin-polarised): 2.1 min on 16 vCPUs (Intel Xeon).", "Together these used 99 vCPU-minutes."]}}